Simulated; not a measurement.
{"molecule": "WF6(thf)", "what": "The cross section and rate for the ionisation of hexafluoro(tetrahydrofuran)tungsten by electrons, with its polarisability, in the gas", "formula": "C4H8F6OW", "ligands": {"thf": "tetrahydrofuran"}, "about": "Each species is calculated as one molecule in vacuum, in its lowest form found. Molecules are chosen to fill series, and some have never been made.", "series": ["The ions of WF6L (L neutral), in the gas"], "method": {"structure": "The lowest form found of the neutral, a singlet, from starts that the learned potential OrbMol-v2 proposed. It was relaxed in ωB97X-D3(BJ), in PySCF.", "cross_section": "The binary-encounter-Bethe (BEB) model of Kim and Rudd (Phys. Rev. A 50, 3954), a formula with no fitted constant, on the binding and kinetic energies of Hartree–Fock orbitals from PySCF 2.15.1. Those are in def2-TZVP. The level with the largest share (96%) of the orbital that ωB97X-D3(BJ)'s ion lacks is moved to ωB97M-V's vertical ionisation energy, as is any that lies above that, and the others keep Hartree–Fock's energies, which are often too deep. The rates depend strongly on those levels, so they're rougher than the peak. It's the total over all the ions that a collision gives, but leaves out excitation followed by autoionisation. Orbitals of like energies are listed together. Atoms beyond Ne have that basis uncontracted, and SBKJC core potentials, after Huo and Kim (Chem. Phys. Lett. 319, 576). Ionisation from those cores is left out.", "on_G₀W₀'s_levels": "The same sum, on ωB97X-D3(BJ)'s orbitals in that basis, with their binding energies from PySCF's G₀W₀ (density-fitted, by analytic continuation), and with no level moved. Each estimates a band of the photoelectron spectrum, without spin–orbit coupling, though beyond about 20 eV a real band often breaks up into satellites. Levels that DFT puts deeper than 40 eV only keep DFT's energies, and are marked so. A level's make-up is Löwdin's, in the free atoms' orbitals.", "dipole_and_polarisability": "ωB97M-V without its VV10 term, in PySCF, with all electrons in x2c-TZVPPall and diffuse functions. The polarisability is the electronic part alone, from the dipole in small static fields."}, "checks_against_measurements": ["On 1 measured peak cross section of a transition metal's compound, BEB on Hartree–Fock's levels is off by 0.30 Å² (2.0%), but that is too few to judge. BEB on G₀W₀'s levels is off by 9.7%.", "The rates, and the cross sections away from the peak, aren't checked.", "On 23 measured first photoelectron bands of transition metals' compounds (mostly closed shells), G₀W₀ is off by a mean of 0.25 eV (2.6%) and at most 0.7 eV, which passes the limit of 5% that was set beforehand. Their deeper levels aren't checked.", "On 16 measured polarisabilities (of hydrides, halides, three metallocenes and OsO4), ωB97M-V is off by a mean of 0.31 Å³ (3.6%), which passes the limit of 6% that was set beforehand, as do its trends. It had no case like this one, so this counts as unchecked."], "vertical_ionisation_energy_eV": {"ωB97M-V": 11.02, "PBE0-D3(BJ)": 10.8, "r²SCAN-D4": 10.53, "B2GP-PLYP-D3(BJ)": 11.12}, "Hartree–Fock_orbitals_[binding_eV,kinetic_eV,electrons]": [[13.1, 51.3, 2, "moved to the ionisation energy"], [13.9, 30.9, 2], [14.2, 36.5, 2], [14.6, 36.5, 2], [15.3, 54.5, 2], [16.5, 49.0, 2], [16.5, 91.7, 2], [16.9, 80.1, 6], [17.3, 52.7, 2], [17.4, 78.4, 4], [17.8, 76.0, 6], [18.2, 77.4, 4], [18.6, 81.8, 4], [19.4, 69.3, 2], [19.7, 47.3, 2], [20.4, 72.6, 4], [20.7, 58.0, 2], [21.0, 69.7, 4], [21.2, 56.7, 2], [23.3, 40.0, 4], [28.3, 40.3, 2], [30.1, 40.3, 2], [39.3, 67.5, 2], [42.6, 107.5, 8], [43.6, 102.7, 4], [61.0, 50.9, 6], [101.6, 37.3, 2], [307.2, 436.0, 8], [561.5, 794.4, 2], [715.7, 1013.4, 12]], "BEB_cross_section_Å²": {"12 eV": 0.0753, "15 eV": 0.441, "20 eV": 2.56, "30 eV": 8.51, "50 eV": 15.1, "70 eV": 17.7, "100 eV": 18.7, "200 eV": 16.8, "500 eV": 10.9, "1000 eV": 6.85}, "its_peak": {"eV": 106, "Å²": 18.8}, "BEB_rate_coefficient_for_Maxwellian_electrons_m³_per_s": {"kT = 2 eV": {"value": 8.2e-17, "with_the_methods'_highest_and_lowest_ionisation_energies": [7.9e-17, 9.8e-17]}, "kT = 3 eV": {"value": 1e-15, "with_the_methods'_highest_and_lowest_ionisation_energies": [1e-15, 1.1e-15]}, "kT = 5 eV": {"value": 1.1e-14, "with_the_methods'_highest_and_lowest_ionisation_energies": [1e-14, 1.1e-14]}, "kT = 10 eV": {"value": 8.1e-14, "with_the_methods'_highest_and_lowest_ionisation_energies": [8.1e-14, 8.2e-14]}}, "on_G₀W₀'s_levels": {"G₀W₀_levels_[binding_eV,kinetic_eV,electrons,make-up]": [[11.5, 57.6, 2, "58% O 2p, 22% H 1s"], [13.2, 32.8, 2, "51% C 2p, 44% H 1s"], [13.3, 39.6, 2, "78% C 2p"], [13.5, 52.7, 2, "54% C 2p, 27% F 2p"], [13.7, 67.6, 2, "34% F 2p, 30% O 2p"], [13.8, 89.2, 4, "90% F 2p"], [14.2, 87.0, 4, "91% F 2p"], [14.5, 90.0, 2, "97% F 2p"], [15.0, 83.1, 6, "91% F 2p"], [15.2, 80.5, 2, "92% F 2p"], [15.3, 46.3, 2, "39% C 2p, 21% H 1s"], [15.6, 73.9, 2, "79% F 2p"], [15.7, 82.0, 4, "94% F 2p"], [16.1, 32.8, 2, "60% C 2p, 27% H 1s"], [16.1, 49.5, 2, "34% C 2p, 30% O 2p"], [16.8, 69.4, 2, "68% F 2p"], [17.3, 60.0, 2, "54% F 2p"], [17.5, 72.9, 4, "72% F 2p"], [17.8, 65.9, 2, "73% F 2p, 24% W 5d"], [18.1, 75.7, 2, "72% F 2p, 20% W 5d"], [18.3, 38.7, 2, "43% C 2p"], [18.8, 43.6, 2, "27% O 2p, 25% C 2p"], [20.9, 39.2, 2, "31% C 2p, 28% C 2s"], [20.9, 42.8, 2, "33% C 2s, 26% H 1s"], [25.0, 41.8, 2, "52% C 2s, 20% H 1s"], [26.1, 41.9, 2, "53% C 2s"], [33.3, 67.4, 2, "59% O 2s"], [36.1, 108.2, 10, "92% F 2s"], [37.1, 100.0, 2, "81% F 2s"], [54.3, 50.4, 6, "96% W 5p", "DFT's"], [90.1, 37.6, 2, "98% W 5s", "DFT's"], [281.2, 435.5, 8, "99% C 1s", "DFT's"], [525.0, 793.8, 2, "100% O 1s", "DFT's"], [673.9, 1012.9, 12, "100% F 1s", "DFT's"]], "BEB_cross_section_Å²": {"12 eV": 0.0325, "15 eV": 0.716, "20 eV": 4.56, "30 eV": 11.9, "50 eV": 19.3, "70 eV": 22.0, "100 eV": 22.9, "200 eV": 20.0, "500 eV": 12.8, "1000 eV": 8.01}, "its_peak": {"eV": 98, "Å²": 22.9}, "BEB_rate_coefficient_for_Maxwellian_electrons_m³_per_s": {"kT = 2 eV": 1.3e-16, "kT = 3 eV": 1.7e-15, "kT = 5 eV": 1.6e-14, "kT = 10 eV": 1.1e-13}, "agreement": "Its first level, at 11.49 eV, is 4% above ωB97M-V's vertical ionisation energy. Its peak is 22% above that on Hartree–Fock's levels, and its rate at kT = 3 eV is 61% above theirs."}, "in_ωB97M-V": {"dipole_moment_D": 6.44, "mean_polarisability_Å³": 14.5}, "atoms_in_ωB97X-D3(BJ)_Å": "W 0.000 0.000 0.000; F -0.945 -0.029 1.606; F -0.344 1.822 -0.197; F 0.956 -1.333 0.886; F 0.021 -1.331 -1.294; F -1.742 -0.044 -0.640; F 1.522 0.489 -0.957; C 3.241 1.821 2.586; C 2.001 2.350 3.312; C 0.920 2.220 2.250; O 1.323 1.053 1.483; C 2.681 0.644 1.801; H 4.047 1.512 3.267; H 3.642 2.584 1.901; H 1.763 1.717 4.182; H 2.109 3.387 3.661; H -0.087 2.031 2.643; H 0.892 3.080 1.565; H 2.625 -0.276 2.401; H 3.198 0.436 0.856", "run_times": ["ωB97X-D3(BJ) relaxations of a neutral species, with its vibrations, and its single points in four functionals and with spin–orbit coupling, and its ions at that structure, its Hartree–Fock orbitals and its dipole in small fields, in PySCF (20 atoms): 1,760 s on 16 vCPUs (AMD EPYC).", "ωB97X-D3(BJ) single points of a neutral and its cation, with the neutral's Hartree–Fock orbitals and G0W0 levels, in PySCF (20 atoms): 378 s on 16 vCPUs (Intel Xeon)."]}